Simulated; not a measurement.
{"formula": "Cs2NaLuAt6", "space_group": "Fm-3m", "property": "band gap", "method": {"name": "HSE06, without phonons or spin–orbit coupling, but for the values that name the coupling", "program": "dft", "known_error": "We have no test against measurement on compounds of At, and in our tests on ten ionic halides to which it gave 4 to 6 eV, HSE06 was 1.1 to 2.6 eV narrower than the measured band gap."}, "notes": ["The change that spin–orbit coupling makes to the gap is from HSE06 made self-consistent with it.", "The remaining notes are on the crystal's structure and ground state.", "Nearly all the compounds of At from which the hull is built are copies of like elements' compounds, so a missing competing phase is likelier than usual.", "Spin–orbit coupling, left out unless a result names it, is strong in At. In our r²SCAN tests it raised four astatides' formation energies by 0.2 eV per At atom, lowered KAtF₄'s by as much, and narrowed the astatides' gaps by up to 0.9 eV."], "structure": {"cell": {"a": 12.348}, "sites": [["Cs", "8c", 0.25, 0.25, 0.25], ["Na", "4a", 0, 0, 0], ["Lu", "4b", 0.5, 0.5, 0.5], ["At", "24e", 0.2543, 0, 0]], "relaxed_in": "r²SCAN+rVV10", "starting_structure": "a guess, made by putting other elements into another crystal's structure, with its cell estimated from like compounds, by learned potentials and a fit to DFT's volumes"}, "values": {"band_gap_eV": 3.43, "gap_type": "direct", "valence_top_at": "Γ", "conduction_bottom_at": "Γ", "least_direct_gap_eV": 3.43, "band_gap_with_spin_orbit_eV": 2.75, "least_direct_gap_with_spin_orbit_eV": 2.75}, "ground_state": {"method": "r²SCAN+rVV10", "program": "dft", "energy_above_hull_meV_per_atom": 25, "band_gap_eV": 3.19, "band_gap_with_spin_orbit_eV": 2.59, "magnetic_order": "none"}, "run_times": {"this_property": ["HSE06 single point with band energies (10 atoms, 16 k-points, bands at 2 k-points): 28 s on 16 vCPUs (AMD EPYC).", "HSE06 single point (10 atoms, 2×2×2 k-mesh): 20 s on 16 vCPUs (Intel Xeon).", "HSE06+SOC single point (10 atoms, 2×2×2 k-mesh): 4.2 min on 16 vCPUs (Intel Xeon).", "Together these used 81 vCPU-minutes."]}}